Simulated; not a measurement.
{"formula": "FeWN2", "space_group": "P6_3/mmc", "property": "altermagnetism and spin splitting", "method": {"name": "r²SCAN", "program": "dft", "known_error": "Its classing of a given order agreed with a second analysis for all 137 antiferromagnets in our tests, and r²SCAN overstated the largest splitting by 40% in the one metal that we set against photoemission (Yang et al., arXiv:2405.12575)."}, "notes": ["A mean splitting is over a k-mesh with points where symmetry allows no splitting, which in our tests made it typically 5% too low, and can hide most of a small one.", "The search can miss an order that alternates from cell to cell, which would be no altermagnet. In our tests on 166 altermagnets that such a search had put below all other sorts of order, a missed one cut that lead by over 25% in a quarter of them, and lay below the altermagnet in two.", "The remaining notes are on the crystal's structure and ground state.", "r²SCAN can give a metal moments that are too large, or that the real one lacks, and can choose the wrong order."], "structure": {"cell": {"a": 2.87, "c": 11.011}, "sites": [["Fe", "2a", 0, 0, 0], ["W", "2b", 0, 0, 0.25], ["N", "4f", "1/3", "2/3", 0.1316]], "relaxed_in": "r²SCAN", "starting_structure": "a calculated one from the Materials Project"}, "values": {"is_altermagnet": true, "largest_spin_moment_within_a_sphere_μB": 3.36, "wave_type": "g", "mean_splitting_in_the_top_1_eV_of_filled_states_eV": 0.031, "mean_splitting_in_the_bottom_1_eV_of_empty_states_eV": 0.011, "largest_splitting_in_those_filled_states_eV": 0.328, "largest_spin_polarisation_of_a_current_percent": 0, "is_clearly_below_other_sorts_of_order": null, "best_other_order_less_best_altermagnet_meV_per_magnetic_atom": 17}, "ground_state": {"method": "r²SCAN", "program": "dft", "energy_above_hull_meV_per_atom": 0, "magnetic_order": "antiferromagnetic"}, "notes_on_the_results": {"notes": ["In the calculated order, spins are parallel out to 4.97 Å, and opposed in all of the Fe–Fe pairs at 5.51 Å and in none at 5.74 Å. The real crystal's pattern can be another.", "It is an altermagnet, of g-wave type. No translation or inversion takes one spin's atoms to the other's, but a sixfold screw rotation does. So the two spins' bands are split, with a sign that changes across four surfaces through Γ. Of the orders that were searched, the best that isn't an altermagnet lies 17 meV per Fe higher. That compares the best order of each sort on the structure and k-points of the search's rougher runs, and so leaves out what each gains by relaxing. Some planes of its magnetic atoms lie 5.5 Å apart, and with the spins reversed in every other period across those it would be no altermagnet. With no atom moved, that order lies 17 meV per Fe higher. The energy that is given for the best other order counts that one too.", "The splittings leave out spin–orbit coupling, and are between each band and the same band of the other spin at its k-point. The largest splitting found in the top 1 eV of the filled states is 0.33 eV, between −0.98 and −0.66 eV from the Fermi level, at a point near k = (0.17, 0, 0.33). Bands are paired in order of energy, which understates a splitting where they cross. By its symmetry, a current is unpolarised in every direction. Here k is in the reciprocal axes of the conventional cell."]}, "run_times": {"this_property": ["r²SCAN single point, 2 runs (spin-polarised): 25 s (8 atoms, 676 k-points) and 43 s (16 atoms, 338 k-points) on 4 vCPUs (AMD EPYC)."]}}